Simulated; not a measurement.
{"formula": "C15H10KNO5", "space_group": "P2_1", "property": "orbital make-up of the electronic states", "method": {"name": "r²SCAN+rVV10, with Löwdin's projections of the states", "program": "our DFT code", "known_error": "In our tests on 61 crystals, our DFT code and VASP agreed within 0.05 eV on a centre and 1 point on a share nine times in ten, but another choice of orbitals often changes a share by 10 to 60% of itself, and typically moves a centre by 0.1 eV, or by 0.3 for an early metal's d and 0.7 for a metal's p."}, "notes": ["Our DFT code projects the states on free atoms' orbitals, made orthogonal by Löwdin's method, and our own script averages over energy, so counts and shares are approximate.", "A shell's centre is the mean energy of the middle 80% of its filled states, over all its element's atoms, and its marks are the means around their 10% and 90% points. Its count includes its share of the bonds, so a formally empty shell has one too.", "Energies are from the valence-band top, and states are counted down to −12 eV, or −17 for K 3p. A shell may have gaps between its marks, so its centre is a mean and needn't be a level. Weight in a distant band can pull a mark far out, and the centre too.", "The shares of the highest filled and the lowest empty state are means over any states that are degenerate with them. Those within 0.3 eV can differ, since a flatter band nearby can outweigh that state.", "The rest of the states lies in shells that aren't named, such as most elements' outer s, or in no orbital, as between the atoms. Most metals' empty p shells aren't projected on, so their neighbours' counts and shares take in part of that weight.", "The remaining notes are on the crystal's structure and ground state.", "The gap in r²SCAN+rVV10 is typically 20 to 30% too narrow, by our tests."], "caution": "Some of these results are doubtful; see the notes after them.", "structure": {"cell": {"a": 8.67, "b": 6.501, "c": 11.092, "beta": 99.76}, "sites": [["K", "2a", 0.0807, -0.006, 0.1136], ["C", "2a", 0.0626, 0.4872, 0.3282], ["C", "2a", 0.0664, 0.4833, 0.455], ["C", "2a", 0.2001, 0.484, 0.2814], ["C", "2a", 0.2078, 0.4695, 0.6672], ["C", "2a", 0.2072, 0.4781, 0.5349], ["C", "2a", 0.2588, 0.2749, 0.9089], ["C", "2a", 0.3373, 0.6584, 0.9416], ["C", "2a", 0.346, 0.4805, 0.3605], ["C", "2a", 0.349, 0.4788, 0.489], ["C", "2a", 0.3577, 0.4567, 0.8765], ["C", "2a", 0.3681, 0.9771, 0.4764], ["C", "2a", 0.3705, 0.9795, 0.6031], ["C", "2a", 0.4934, 0.4773, 0.5696], ["C", "2a", 0.4897, 0.4813, 0.3169], ["C", "2a", 0.4968, 0.4753, 0.7023], ["O", "2a", 0.0873, 0.4568, 0.7103], ["O", "2a", 0.1808, 0.3001, 0.9928], ["O", "2a", 0.1872, 0.7495, 0.9168], ["O", "2a", 0.2729, 0.1104, 0.8517], ["O", "2a", 0.3803, 0.9735, 0.2243], ["N", "2a", 0.3531, 0.4741, 0.7438], ["H", "2a", 0.0406, 0.9842, 0.5068], ["H", "2a", 0.0488, 0.995, 0.7329], ["H", "2a", 0.1984, 0.482, 0.1831], ["H", "2a", 0.2064, 0.8934, 0.8917], ["H", "2a", 0.2581, 0.9757, 0.4129], ["H", "2a", 0.2628, 0.9833, 0.6401], ["H", "2a", 0.3688, 0.6252, 0.0397], ["H", "2a", 0.4244, 0.7666, 0.9177], ["H", "2a", 0.4787, 0.4126, 0.9111], ["H", "2a", 0.4902, 0.487, 0.2193]], "relaxed_in": "r²SCAN+rVV10", "starting_structure": "a measured one from the Crystallography Open Database"}, "values": {"filled_shells": {"K 3p": {"electrons_per_atom": 6.0, "centre_eV": -11.27, "lower_mark_eV": -11.4, "upper_mark_eV": -11.1}, "C 2p": {"electrons_per_atom": 2.6, "centre_eV": -5.08, "lower_mark_eV": -9.8, "upper_mark_eV": -1.2}, "O 2p": {"electrons_per_atom": 4.7, "centre_eV": -2.94, "lower_mark_eV": -6.8, "upper_mark_eV": -0.3}, "N 2p": {"electrons_per_atom": 3.5, "centre_eV": -5.95, "lower_mark_eV": -11.4, "upper_mark_eV": -1.2}, "H 1s": {"electrons_per_atom": 0.7, "centre_eV": -5.64, "lower_mark_eV": -10.1, "upper_mark_eV": -2.5}}, "shares_within_0.3_eV_of_the_valence_band_top_percent": {"O 2p": 68, "C 2p": 27, "N 2p": 2, "H 1s": 1, "the rest": 2}, "shares_within_0.3_eV_of_the_conduction_band_bottom_percent": {"C 2p": 82, "O 2p": 15, "the rest": 3}, "shares_of_the_highest_filled_state_percent": {"O 2p": 56, "C 2p": 35, "N 2p": 4, "H 1s": 2, "the rest": 2}, "shares_of_the_lowest_empty_state_percent": {"C 2p": 82, "O 2p": 15, "the rest": 2}}, "ground_state": {"method": "r²SCAN+rVV10", "program": "our DFT code", "energy_above_hull_meV_per_atom": 175, "magnetic_order": "none"}, "notes_on_the_results": {"notes": ["What a shell has below the lowest energy that is counted, as in the 2s bands of N, O and F, is left out, so its count can be short. That limit may run through a band here, so the marks and centres of N 2p and H 1s may depend on it.", "The highest energy at which K 3p holds most of the states is −11.08 eV, and the next band begins 0.35 eV above that."]}, "run_times": {"this_property": ["Our DFT code, r²SCAN+rVV10 single point with density of states (64 atoms, 36 k-points, 315-point k-mesh for the density of states): 4.0 min on 16 vCPUs (AMD EPYC)."]}}